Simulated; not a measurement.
{"formula": "Cu3Zn3Te2O12", "space_group": "I2_13", "property": "altermagnetism and spin splitting", "method": {"name": "r²SCAN+U (U = 3 eV on Cu)", "program": "dft", "known_error": "Its classing of a given order agreed with a second analysis for all 137 antiferromagnets in our tests, so it is as sure as the calculated order and structure."}, "notes": ["These values belong to the calculated collinear order, which may well not be the real one, and another order would have others.", "In the calculated order, spins are opposed in half of the Cu–Cu pairs at 3.63 Å and in all at 4.83 Å. The real crystal's pattern can be another.", "The values leave out spin–orbit coupling.", "The remaining notes are on the crystal's structure and ground state.", "In our tests on ten oxides and oxychlorides of divalent Cu, the gap in r²SCAN with a U missed measured ones by 0.4 eV on average, and was from 1.0 too narrow to 0.4 too wide.", "r²SCAN+U can choose the wrong magnetic order, or give one to a crystal that really has none."], "caution": "The crystal's structure or ground state is in some doubt; see the notes after the results.", "structure": {"cell": {"a": 9.592}, "sites": [["Cu", "12b", 0.4683, 0, 0.25], ["Zn", "12b", 0.965, 0, 0.25], ["Te", "8a", 0.2532, 0.2532, 0.2532], ["O", "24c", 0.1052, 0.3731, 0.825], ["O", "24c", 0.1094, 0.1314, 0.3288]], "relaxed_in": "r²SCAN+U (U = 3 eV on Cu)", "starting_structure": "a calculated one from the Materials Project"}, "values": {"is_altermagnet": false, "largest_spin_moment_within_a_sphere_μB": 0.72}, "ground_state": {"method": "r²SCAN+U", "program": "dft", "energy_above_hull_meV_per_atom": 24, "magnetic_order": "antiferromagnetic", "kind_of_order_is_decided_in_this_method": false}, "notes_on_the_results": {"notes": ["It isn't an altermagnet, since no symmetry takes one spin's atoms to the other's, though its moments cancel. None of the orders that were searched is one.", "The remaining notes are on the crystal's structure and ground state.", "The magnetic order is undecided, since the lowest states are too close to rank with confidence."]}}